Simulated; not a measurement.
{"formula": "Ta2Nb5Al", "space_group": "I4/mmm", "property": "plasma frequency and Fermi velocity", "method": {"name": "r²SCAN", "program": "The DFT code and BoltzTraP2 26.3.1", "known_error": "In our tests on 28 metals, its plasma frequencies missed the measured ones by 13% in the median and were mostly too high, most of all in the magnets Fe and FeSn, at 1.7 and 2.6 times the measured."}, "notes": ["BoltzTraP2 interpolated the bands from 851 irreducible k-points. The sums over the Fermi surface are at 300 K, without spin–orbit coupling. The plasma frequency is Drude's, unscreened. All electrons are taken to have one mean free path λ, which isn't calculated. Correlations that make electrons heavier are left out."], "structure": {"cell": {"a": 4.662, "c": 13.136}, "sites": [["Ta", "4e", 0, 0, 0.2502], ["Nb", "2a", 0, 0, 0], ["Nb", "8g", 0, 0.5, 0.126], ["Al", "2b", 0, 0, 0.5]], "relaxed_in": "r²SCAN", "starting_structure": "a calculated one from the Alexandria database"}, "values": {"plasma_frequency_eV": 4.59, "rms_fermi_velocity_1e5_m_per_s": 3.47, "resistivity_times_mean_free_path_1e-16_ohm_m2": 8.56, "lowest_plasma_frequency_eV": 3.81, "highest_plasma_frequency_eV": 4.94, "resistivity_times_mean_free_path_along_best_axis_1e-16_ohm_m2": 7.53, "resistivity_times_mean_free_path_along_worst_axis_1e-16_ohm_m2": 11.8}, "ground_state": {"method": "r²SCAN", "program": "dft", "energy_above_hull_meV_per_atom": 79, "magnetic_order": "none"}, "notes_on_the_results": {"notes": ["The plasma frequency is 4.94 eV in the ab plane and 3.81 along c, with a root mean square of 4.59. On their own k-mesh, these sums have 1.20 states per eV and atom at the Fermi level.", "The resistivity times λ is 7.53 × 10⁻¹⁶ Ω m² in the ab plane and 11.8 along c, with a harmonic mean of 8.56."]}, "run_times": {"this_property": ["r²SCAN single point with band energies, 2 runs (8 atoms, 288 k-points): 20 s (bands at 153 k-points) and 21 s (bands at 60 k-points) on 4 vCPUs (Intel Xeon).", "r²SCAN single point with band energies, 5 runs (8 atoms, 288 k-points): from 8 s (bands at 320 k-points) to 14 s (bands at 851 k-points) on 16 vCPUs (Intel Xeon), summing to 56 s.", "BoltzTraP2, band interpolation and Boltzmann transport, 4 runs (8 atoms): from 3 s (7 bands, 60 irreducible k-points) to 7 s (8 bands, 851 irreducible k-points) on 4 vCPUs (AMD EPYC), summing to 17 s.", "Together these used 19 vCPU-minutes."]}}